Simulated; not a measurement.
{"formula": "Ga7AlSb8", "space_group": "F-43m", "property": "lattice thermal conductivity", "of": {"temperature_K": 600}, "method": {"name": "the phonons' Boltzmann equation with three-phonon, four-phonon and isotope scattering, and wave-like tunnelling between branches, on forces from r²SCAN+rVV10", "program": "The DFT code, phono3py 4.13 and FourPhonon 1.3, with our own scripts for the force constants", "known_error": "In our test of r²SCAN near 300 K on 44 crystals that are bonded in three dimensions, it lay typically 13% above single crystals' measured values and 50% above polycrystals', and one in ten was off by a factor of 2."}, "notes": ["The conductivity is the ordered model's. Scattering by disorder is left out, so the disordered alloy's may be several times lower, above all where it mixes unlike masses.", "The conductivity is a mean over directions, for the perfect lattice as it is at 0 K, whether or not that survives to this temperature.", "The force constants were fitted to the forces in 54 randomly displaced supercells, with Born charges found by perturbation theory with r²SCAN.", "The strongest bonds set the cubic forces' share, which says little of a loosely held atom.", "The carriers' medians are weighted by the heat that each mode carries, and that of the free path needn't be the product of the other two. These medians follow whichever modes still carry the heat, so more scattering can raise them.", "Branches are counted from the lowest at each wavevector.", "The phonons' mesh has 343 wavevectors, and a listed mode's share of the heat is that of all its equivalent wavevectors together. The modes nearest Γ also stand for the longer waves that the mesh misses, so their shares, and those of the lowest frequencies, depend on the mesh. The four-phonon rates are sampled at random, so the lifetime and share of a mode that is scattered mostly that way can be far off.", "Tunnelling between branches is in the conductivity, and is left out of the shares of the heat and of the medians. Tunnelling isn't calculated again for any figure in grains, with one isotope or without four-phonon scattering.", "The grains' walls are taken to scatter every phonon.", "This cell is nearly made up of copies of a smaller one, whose branches it folds together, so tunnelling's share isn't settled. In our test, on structures that a learned potential relaxed and with its forces, practically pure MgO, Si and AlN in cells of 16 to 64 atoms got 11 to 25% less conductivity than in their own cells, and up to 22% of it counted as tunnelling, against under 1%.", "Wavevectors q are in the reciprocal axes of the conventional cell.", "The values leave out spin–orbit coupling.", "The remaining notes are on the crystal's structure and ground state.", "Without spin–orbit coupling, a narrow gap in r²SCAN+rVV10 of a compound of Sb, Te, Hg or Tl can be too wide as well as too narrow.", "With spin–orbit coupling a gap in r²SCAN+rVV10 is usually too narrow, so it needn't be nearer the real one than the gap without."], "values": {"conductivity_W_per_m_K": 15, "isotopically_pure_conductivity_W_per_m_K": 15, "conductivity_in_100_nm_grains_W_per_m_K": 5.3, "lattice_thermal_diffusivity_mm2_per_s": 10, "isochoric_heat_capacity_MJ_per_m3_K": 1.43, "heat_carriers": {"median_free_path_nm": 280, "median_speed_km_per_s": 2.3, "median_lifetime_ps": 160, "percent_of_heat_capacity_that_carries_half_the_heat": 0.78}, "frequency_below_which_heat_is_carried_cm-1": {"50%": 32, "90%": 71}, "percent_of_heat_by_frequency_cm-1": {"0 to 20": 7, "20 to 30": 11, "30 to 40": 41, "40 to 50": 17, "50 to 60": 8, "60 to 70": 5, "70 to 80": 4, "80 to 90": 1, "90 to 100": 1, "over 100": 4}, "percent_of_heat_by_branch": {"1": 23, "2": 26, "3": 24, "4": 6, "5": 1, "6": 1, "7 to 48": 19}, "modes_that_carry_the_most_heat": [{"branch": 3, "at": "q = (1/7, 1/7, 1/7)", "equivalent_wavevectors": 8, "frequency_cm-1": 31, "speed_km_per_s": 4.5, "lifetime_ps": 270, "percent_of_heat": 14.6}, {"branch": 3, "at": "q = (2/7, 0, 0)", "equivalent_wavevectors": 6, "frequency_cm-1": 32, "speed_km_per_s": 4.0, "lifetime_ps": 240, "percent_of_heat": 7.2}, {"branch": 2, "at": "q = (3/7, 1/7, 1/7)", "equivalent_wavevectors": 24, "frequency_cm-1": 31, "speed_km_per_s": 2.4, "lifetime_ps": 200, "percent_of_heat": 6.5}, {"branch": 1, "at": "q = (3/7, 1/7, 1/7)", "equivalent_wavevectors": 24, "frequency_cm-1": 30, "speed_km_per_s": 2.0, "lifetime_ps": 210, "percent_of_heat": 4.7}, {"branch": 2, "at": "q = (2/7, 2/7, 0)", "equivalent_wavevectors": 12, "frequency_cm-1": 30, "speed_km_per_s": 2.6, "lifetime_ps": 180, "percent_of_heat": 3.7}, {"branch": 1, "at": "q = (1/7, 1/7, 1/7)", "equivalent_wavevectors": 8, "frequency_cm-1": 15, "speed_km_per_s": 2.1, "lifetime_ps": 300, "percent_of_heat": 3.5}, {"branch": 2, "at": "q = (1/7, 1/7, 1/7)", "equivalent_wavevectors": 8, "frequency_cm-1": 15, "speed_km_per_s": 2.1, "lifetime_ps": 300, "percent_of_heat": 3.5}, {"branch": 2, "at": "q = (3/7, 3/7, 1/7)", "equivalent_wavevectors": 24, "frequency_cm-1": 41, "speed_km_per_s": 2.5, "lifetime_ps": 87, "percent_of_heat": 2.9}], "heat_capacity_weighted_anharmonic_linewidth_percent_of_frequency": 1.2, "cubic_forces_at_classical_thermal_displacements_percent_of_harmonic": 24, "four_phonon_percent_of_heat_carrying_phonons_scattering": 32, "tunnelling_percent_of_conductivity": null}, "structure": {"cell": {"a": 12.222}, "sites": [["Ga", "4a", 0, 0, 0], ["Ga", "24g", 0.0002, 0.25, 0.25], ["Al", "4b", 0.5, 0.5, 0.5], ["Sb", "16e", 0.3746, 0.3746, 0.3746], ["Sb", "16e", 0.875, 0.875, 0.875]], "relaxed_in": "r²SCAN+rVV10", "starting_structure": "an ordered model of a disordered alloy, made by putting other elements into a structure from the Materials Project or the Crystallography Open Database and relaxing it with the learned potential PET-OMat"}, "ground_state": {"method": "r²SCAN+rVV10", "program": "dft", "energy_above_hull_meV_per_atom": 1, "magnetic_order": "none"}, "notes_on_the_results": {"notes": ["The conductivity would be 53% higher without four-phonon scattering, and unchanged in the relaxation-time approximation.", "Our own correction for the longest sound waves, which phono3py's mesh samples poorly, gives 16% of the conductivity.", "A separate calculation of its harmonic spectrum, by frozen waves, found no imaginary mode at its own wavevectors."]}, "run_times": {"this_property": ["Drawing of randomly displaced supercells: 1 s on 4 vCPUs (Intel Xeon).", "r²SCAN+rVV10 single point, 58 runs: from 10 s (48 atoms, 4 k-points) to 54 s (80 atoms, 9 k-points) on 16 vCPUs (AMD EPYC), summing to 22 min.", "r²SCAN DFPT permittivity and Born charges with their ground state (16 atoms, 5×5×5 k-mesh, 5×5×5 k-mesh for the density and further k-points of its own for the field's response): 93 s on 16 vCPUs (AMD EPYC).", "phono3py and FourPhonon, phonon Boltzmann transport with three-phonon scattering and randomly sampled four-phonon processes, after a fit of force constants to given forces (16 atoms, 343 three-phonon q-points): 51 s on 16 vCPUs (AMD EPYC).", "Together these used 6.5 vCPU-hours."]}}